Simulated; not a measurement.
{"formula": "MgZn4O5", "space_group": "P3m1", "property": "point defect", "of": {"defect": "interstitial O"}, "method": {"name": "r²SCAN supercell at one k-point, searched from several starting structures in PBEsol, corrected for its size, and set against HSE06's band edges", "program": "VASP 6.6.1, with our DFT code for the band edges and the permittivity, and pydefect 0.10.1 for the correction"}, "notes": ["Charges from +2 to −2 were calculated, in a supercell of 180 atoms whose images lie 9.7 Å apart. There, at one mean-value k-point, away from Γ, VASP relaxed 17 defect structures with PBEsol, and then, with r²SCAN, the best at each charge that the defect held. A relaxation stops, often at its first step in the second functional, once it is predicted to gain under 4 meV more in the first or 8 meV in the second, and that gain is counted. One that runs out of steps may have up to 50 meV left. The size correction (after Kumagai and Oba) uses a static permittivity of 8.1 to 8.7 by axis.", "Only its likeliest places were calculated, so a lower one may have been missed. Only the nearest neighbours are listed, so longer bonds may be left out.", "The remaining notes are on the crystal's structure and ground state.", "The gap of an oxide of Zn, Cd, In or tetravalent Sn in r²SCAN is often half the real one."], "caution": "Some of these results are doubtful; see the notes after them.", "values": {"stable_charges": null, "transition_levels": null, "formation_energy_with_fermi_level_at_valence_band_top_eV": null, "formation_energy_with_fermi_level_in_mid_gap_eV": null}, "structure": {"cell": {"a": 3.245, "c": 25.895}, "sites": [["Mg", "1a", 0, 0, 0], ["Mg", "1a", 0, 0, 0.1993], ["Zn", "1a", 0, 0, 0.3981], ["Zn", "1a", 0, 0, 0.5985], ["Zn", "1a", 0, 0, 0.799], ["Zn", "1b", "1/3", "2/3", 0.0984], ["Zn", "1b", "1/3", "2/3", 0.2978], ["Zn", "1b", "1/3", "2/3", 0.4983], ["Zn", "1b", "1/3", "2/3", 0.6988], ["Zn", "1b", "1/3", "2/3", 0.8992], ["O", "1a", 0, 0, 0.1229], ["O", "1a", 0, 0, 0.3215], ["O", "1a", 0, 0, 0.522], ["O", "1a", 0, 0, 0.7224], ["O", "1a", 0, 0, 0.9235], ["O", "1b", "1/3", "2/3", 0.0221], ["O", "1b", "1/3", "2/3", 0.2214], ["O", "1b", "1/3", "2/3", 0.4218], ["O", "1b", "1/3", "2/3", 0.6222], ["O", "1b", "1/3", "2/3", 0.8227]], "relaxed_in": "r²SCAN", "starting_structure": "a calculated one from the Materials Project"}, "ground_state": {"method": "r²SCAN", "program": "our DFT code", "energy_above_hull_meV_per_atom": 22, "magnetic_order": "none"}, "notes_on_the_results": {"notes": ["The band edges are HSE06's, by our DFT code, 2.7 eV apart. Aligned by the mean electrostatic potential, HSE06's valence-band top lies 0.92 eV below r²SCAN's, and its conduction-band bottom 0.35 eV above r²SCAN's, whose gap is 1.45 eV with the supercell's settings. Unless it is said below, a deep level stays put while those edges move, so its depth changes by that edge's shift.", "The defect's levels aren't settled, since at a charge of +2, +1 and −2 a run didn't finish or didn't settle.", "The study goes on without counting those runs of the defect, so none of the numbers below is settled. That leaves no calculated state at a charge of +1 and −2, though one there may be stable. It may lie far lower, so any formation energy below may be far too high, and any charge beyond those that were calculated is a guess. The states that are counted give no level in the gap.", "At a charge of 0, it has 1 O at 1.49 Å, and one O atom has moved 0.8 Å away from it.", "Formation energy, not settled: 2.88 eV with the Fermi level in mid-gap (2.88 eV at the valence-band top and 2.88 eV at the conduction-band bottom), under the conditions of growth that favour the defect most, with a chemical potential, counted from the element at 0 K, of −1.10 eV for O, in equilibrium with O₂ gas at 1000 K and 1 bar. Under the conditions that favour it least, it costs 2.17 eV more. These energies put the crystal 22 meV per atom above its competing phases of other formulas, which is within the functional's error, so it is taken as level with them, which narrows the chemical potentials' range or fixes them.", "At a charge of +2 and −2 at least one starting structure didn't settle, or rearranged the whole cell, and is left out."], "on_the_method": {"known_error": "This sort of defect wasn't checked systematically, but donors' levels deeper than 0.1 eV were 0.4 eV from measured ones on average, and anion vacancies' 0.6 eV; formation energies were 0.5 eV off for Schottky and Frenkel pairs, nearly all in halides, and a like calculation of neutral oxygen vacancies was 0.8 eV off."}}, "run_times": {"this_property": ["Our DFT code, r²SCAN single point (20 atoms, 49 k-points): 9 s on 4 vCPUs (AMD EPYC).", "Our DFT code, HSE06 single point (20 atoms, 144 k-points): 2.2 min on 16 vCPUs (AMD EPYC).", "Our DFT code, r²SCAN single point with band energies (20 atoms, 144 k-points, bands at 4 k-points): 19 s on 4 vCPUs (AMD EPYC).", "Our DFT code, r²SCAN DFPT Γ-point phonons, permittivity and Born charges with their ground state (20 atoms, 144 k-points, further k-points of its own for the field's response): 92 s on 16 vCPUs (AMD EPYC).", "pydefect, finite-size charge corrections, 8 runs: 3 to 5 s each on 4 vCPUs, summing to 30 s.", "Its runs, timed or not, include those on the perfect crystal, and any on an element, but not those behind its hull of competing phases."]}}